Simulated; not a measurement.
{"formula": "Ni15GaAl4", "space_group": "P4/mmm", "property": "Bader charges", "method": {"name": "r²SCAN, with Bader's analysis of the density", "program": "our DFT code", "known_error": "In our tests on over 100 crystals, our DFT code's and VASP's mean charges of an element differed by 0.01 e in the median, and by about 0.3 e at most, in perchlorates, where our DFT code's match a calculation with all the electrons."}, "notes": ["Sites are numbered by element in the order of the structure's list, and are given only where an element's atoms differ by 0.05 e or more.", "A Bader charge is not an oxidation state: in a salt it's usually smaller, and in an alloy it also counts how the atoms share the space.", "Our own script averages the atoms' charges, and gives any maximum of the density on a bond between two like atoms of a non-metal or metalloid to those atoms.", "Electrons between the atoms, as in an electride, count as an atom's unless the density has a maximum there.", "The remaining notes are on the crystal's structure and ground state.", "r²SCAN can give a metal moments that are too large, or that the real one lacks, and can choose the wrong order."], "values": {"mean_charges_e": {"Ni": -0.58, "Ga": 0.46, "Al": 2.05}, "charges_of_unlike_sites_e": {"Ni1": -0.17, "Ni2": -0.69, "Ni3": -0.66, "Ni4": -0.68, "Ni5": -0.42, "Ni6": -0.68}, "mean_basin_volumes_Å3": {"Ni": 12.6, "Ga": 10.9, "Al": 5.0}}, "structure": {"cell": {"a": 3.53, "c": 17.629}, "sites": [["Ni", "1a", 0, 0, 0], ["Ni", "2e", 0, 0.5, 0.5], ["Ni", "2g", 0, 0, 0.2003], ["Ni", "2g", 0, 0, 0.4002], ["Ni", "4i", 0, 0.5, 0.1006], ["Ni", "4i", 0, 0.5, 0.3003], ["Ga", "1c", 0.5, 0.5, 0], ["Al", "2h", 0.5, 0.5, 0.2004], ["Al", "2h", 0.5, 0.5, 0.4002]], "relaxed_in": "r²SCAN", "starting_structure": "a calculated one from the Alexandria database"}, "ground_state": {"method": "r²SCAN", "program": "our DFT code", "energy_above_hull_meV_per_atom": 0, "magnetic_order": "ferromagnetic"}, "run_times": {"this_property": ["Our DFT code, r²SCAN single point with Bader charges (20 atoms, 1,014 k-points, spin-polarised): 2.2 min on 16 vCPUs (Intel Xeon)."]}}